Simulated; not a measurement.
{"formula": "K2Mn3S4", "space_group": "P2/c", "property": "magnetic ordering temperature, exchange couplings and magnons", "method": {"name": "r²SCAN linear response, with a classical Monte Carlo", "program": "The DFT code and UppASD 6.0.2", "known_error": "On insulators it came within a fifth of the measured ordering temperature for 10 of 16 in our first test, but within a quarter for only 3 of 11 in a second, where it gave 0.5 to 5 times the measured one."}, "notes": ["These values belong to the calculated collinear order, which may well not be the real one, and another order would have others.", "The spins are turned slightly, with all the electrons free to relax, and the energy is mapped on E = −Σ J e·e over pairs of unit vectors, so a positive J favours parallel spins.", "The response is on a k-mesh of 60 points, with 192 empty bands and a smearing of 0.05 eV.", "The model leaves out anisotropy, which can hold a collinear order against a small gain.", "The Curie–Weiss temperature is much rougher than an ordering temperature, and can have the wrong sign where couplings compete.", "A coupling's neighbours are the number of such pairs that an atom of its first site has, on average.", "With the same couplings, quantum spins S would have mean-field and Curie–Weiss temperatures (S + 1)/S times as large as these classical ones.", "For Cr, Mn, Fe and Ni, r²SCAN's couplings are about 1.1 to 1.7 times too strong (judging by Alaei et al., arXiv:2504.15764). Classical spins order too low, which partly hides that in the temperature.", "An element's sites are numbered as they come in the structure.", "The remaining notes are on the crystal's structure and ground state.", "r²SCAN can choose the wrong magnetic order, or give one to a crystal that really has none."], "caution": "Some of these results are doubtful; see the notes after them.", "structure": {"cell": {"a": 7.211, "b": 5.718, "c": 11.077, "beta": 112.48}, "sites": [["K", "2a", 0, 0, 0], ["K", "2e", 0, 0.4872, 0.25], ["Mn", "2f", 0.5, 0.7504, 0.25], ["Mn", "4g", 0.4994, 0.2499, 0.0134], ["S", "4g", 0.291, 0.0236, 0.8307], ["S", "4g", 0.2912, 0.4756, 0.5653]], "relaxed_in": "r²SCAN", "starting_structure": "a calculated one from the Materials Project"}, "values": {"curie_weiss_temperature_K": -1770, "model_keeps_the_order": false, "mean_spins_with_what_they_induce_μB": {"Mn1": 4.78, "Mn2": 4.66}, "chief_couplings": [{"pair": "Mn2–Mn2", "distance_Å": 2.87, "neighbours": 2, "spins": "opposed", "J_meV": -140.0}, {"pair": "Mn1–Mn2", "distance_Å": 2.92, "neighbours": 2, "spins": "opposed", "J_meV": -127.3}, {"pair": "Mn1–Mn2", "distance_Å": 3.88, "neighbours": 4, "spins": "parallel", "J_meV": -34.8}, {"pair": "Mn1–Mn2", "distance_Å": 6.66, "neighbours": 2, "spins": "opposed", "J_meV": -1.8}]}, "ground_state": {"method": "r²SCAN", "program": "dft", "energy_above_hull_meV_per_atom": 0, "magnetic_order": "antiferromagnetic"}, "notes_on_the_results": {"notes": ["In this calculation it is an insulator.", "All of one atom's couplings add up to: Mn1 +116, Mn2 +328 meV. In such a sum each counts as positive where it favours this order. The model fades them out between 7 and 14 Å, and each sum is of the faded ones, though the chief couplings are given whole. In the model, parallel spins lie 358 meV per spin above this order, with the structure held.", "Cooled in UppASD, the model ends in a spiral or canted state, 0.86 meV per spin below this order. That gain is 0.7% of the cooled state's energy. In that state the Mn1–Mn2 pairs at 2.92 Å that are opposed in this order have a mean cosine of −0.90, and the Mn1–Mn2 pairs at 3.88 Å that are parallel in this order have a mean cosine of +0.66.", "In a classical Monte Carlo (UppASD) the cooled state orders at 179 K, against 1130 K in mean field. That state isn't the collinear order that was calculated, but is nearly level with it and has no net moment either, so its temperatures are taken for the crystal's. In one direction its order has next to no stiffness, since its layers or chains are hardly coupled or since couplings cancel, and a lone layer or chain of such spins never quite orders. So the Monte Carlo's figure is only an estimate: the temperature at which the order spreads across the finite sample that was simulated, or across one of its layers. Whether and where the real crystal orders would depend on its anisotropy and on quantum fluctuations, which are left out.", "The remaining notes are on the crystal's structure and ground state.", "Without a U, the gap in r²SCAN of a compound with moments on an open d shell can be several times too narrow."]}, "run_times": {"this_property": ["r²SCAN single point (18 atoms, 36 k-points, spin-polarised, light settings): 15 s on 16 vCPUs (AMD EPYC).", "r²SCAN single point with exchange couplings (18 atoms, 60 k-points, spin-polarised): 6.7 min on 16 vCPUs (AMD EPYC).", "UppASD, classical Heisenberg Monte Carlo temperature scan with the model's ground state (6 spins and 486 couplings per cell, supercells of some thousands of spins): 49 s on 16 vCPUs (AMD EPYC).", "Together these used 2.1 vCPU-hours."]}}